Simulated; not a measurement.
{"formula": "KPuSe2", "space_group": "R-3m", "property": "relaxed structure and formation energy", "method": {"name": "r²SCAN+rVV10", "program": "dft", "known_error": "On compounds of Pa to Cm in our tests, with or without rVV10, it missed over 50 measured formation enthalpies by 0.07 to 0.08 eV per atom and 147 volumes by 2.2% on average."}, "notes": ["A learned potential took the relaxation's first steps, and DFT finished it. No distortion of lower symmetry was looked for, except any that an order of spins or orbitals brings, so the crystal may be unstable against one.", "The values with spin–orbit coupling rest on a further run, with no atom moved and the spins started along c. All the others leave it out. With Pa to Cm we haven't tested the coupling's effect on the formation energy against measurement, and it can differ much between functionals and between programs.", "The hull is built from a list of measured and predicted phases of these elements, in the same method. Most of those were relaxed by a learned potential and then loosely by DFT, which in a few left the potential's cell as it was.", "In our tests the cohesive energies of Th to Cm missed by up to 1 eV per atom.", "The density takes Pu's mass number as 244.", "The formation energy is relative to bcc K, distorted δ-Pu (not its usual form, antiferromagnetic in r²SCAN+rVV10, unlike the real metal) and trigonal Se.", "Our list of phases has no other structure of this formula, so none was compared.", "A partly filled 5f shell has several states in r²SCAN, and a calculation can end in one that is up to 0.1 eV per atom above the lowest, with another gap and another ranking of the magnetic orders.", "The moments on plutonium are the spins alone, without the orbital moment, which opposes the spin and is usually as large or larger. The real moments on plutonium, and their order, may be quite different, or they may vanish. With five 5f electrons plutonium's real moment is about 1 μB at most, and with six it is zero, so a larger spin here doesn't mean a larger real moment.", "Plutonium has no stable isotope, so this crystal is radioactive.", "r²SCAN+rVV10 can choose the wrong magnetic order, or give one to a crystal that really has none."], "caution": "Some of these results are doubtful; see the notes after them.", "structure": {"cell": {"a": 4.303, "c": 22.486}, "sites": [["K", "3a", 0, 0, 0], ["Pu", "3b", 0, 0, 0.5], ["Se", "6c", 0, 0, 0.2367]], "relaxed_in": "r²SCAN+rVV10", "before_relaxation": {"source": "a calculated one from the Alexandria database", "space_group": "R-3m", "cell": {"a": 4.28, "c": 22.88}, "sites": [["K", "3a", 0, 0, 0], ["Pu", "3b", 0, 0, 0.5], ["Se", "6c", 0, 0, 0.2348]]}}, "values": {"formation_energy_eV_per_atom": -1.837, "energy_above_hull_meV_per_atom": 0, "cohesive_energy_eV_per_atom": 4.34, "band_gap_eV": 0.29, "gap_is_direct": false, "least_direct_gap_eV": 0.79, "density_g_per_cm3": 6.1, "volume_Å3_per_atom": 30.04, "magnetic_order": "ferromagnetic", "kind_of_order_is_decided_in_this_method": false, "net_moment_μB_per_formula_unit": 5.0, "formation_energy_with_spin_orbit_eV_per_atom": -1.817, "band_gap_with_spin_orbit_eV": 0.33, "dimensions_of_bonding": 3, "is_polar": false, "nearest_neighbours_Å": {"Pu–Se": 2.94, "K–Se": 3.3}, "neighbours": {"K": "6 Se at 3.30 Å [KSe₆ octahedron, angles 81 to 99°]", "Pu": "6 Se at 2.94 Å [PuSe₆ octahedron, angles 86 to 94°]", "Se": "3 Pu at 2.94 Å and 3 K at 3.30 Å"}, "lowest_mixture_of_other_formulas": [{"formula": "K2PuSe3", "space_group": "C2/m", "share_of_atoms": 0.5, "formation_energy_eV_per_atom": -1.61, "structure_is_from": "Alexandria"}, {"formula": "KPu2Se3", "space_group": "P6_3/mmc", "share_of_atoms": 0.5, "formation_energy_eV_per_atom": -1.843, "structure_is_from": "Alexandria"}], "energy_above_that_mixture_meV_per_atom": -111}, "notes_on_the_results": {"notes": ["Through its 6 Se, Pu shares edges with 6 Pu. That count leaves out K.", "The relaxed crystal is itself among the listed phases, one from Alexandria.", "The magnetic order is undecided, since the lowest states are too close to rank with confidence.", "A distortion to a lower symmetry strains the crystal by up to 0.8%, which is averaged out in the structure that is given.", "The band gap is indirect, from Γ to the zone-boundary point k = (0.5, 0, 0.5). Both edges of the gap belong to the majority spin. The least direct gap within one spin lies at the zone-boundary point k = (0.5, 0, 0.5). r²SCAN puts the filled 5f levels of plutonium too high and the empty ones too low, so the real gap may be much wider than r²SCAN's. Here k is in the reciprocal axes of the conventional cell."]}, "run_times": {"relaxation_and_ground_state": ["The learned potential PET-OMat, first guess at the structure, which DFT may not use (4 atoms): 9 s on 4 vCPUs (Intel Xeon).", "r²SCAN+rVV10 single point, 10 runs (spin-polarised): from 24 s (4 atoms, 196 k-points, light settings) to 2.7 min (8 atoms, 200 k-points, light settings) on 4 vCPUs (Intel Xeon), summing to 12 min.", "r²SCAN+rVV10 single point, 13 runs (spin-polarised): from 30 s (4 atoms, 500 k-points, light settings) to 3.4 min (16 atoms, 128 k-points, light settings) on 16 vCPUs (Intel Xeon), summing to 17 min.", "r²SCAN+rVV10 relaxation, 6 runs (spin-polarised): from 42 s (4 atoms, 324 k-points, 2 steps) to 4.4 min (4 atoms, 2,048 k-points, 6 steps) on 16 vCPUs (Intel Xeon), summing to 14 min.", "r²SCAN+rVV10 single point with band energies, 2 runs (4 atoms, 324 k-points, spin-polarised): 46 s (bands at 55 k-points) and 55 s (bands at 310 k-points) on 16 vCPUs (Intel Xeon).", "r²SCAN+rVV10 single point with band energies, 2 runs (4 atoms, spin-polarised): 77 s (108 k-points, bands at 16 k-points) and 1.8 min (324 k-points, bands at 15 k-points) on 4 vCPUs (Intel Xeon).", "r²SCAN+rVV10+SOC single point with band energies (4 atoms, 108 k-points, bands at 16 k-points): 2.6 min on 16 vCPUs (Intel Xeon).", "Together these used 10 vCPU-hours."]}}